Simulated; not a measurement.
{"formula": "EuCuOSe", "space_group": "P4/nmm", "property": "surface energy and work function", "of": {"face": "(0 0 1)", "termination": "half a plane of Cu, with Se at 1.49 Å beneath it as cut"}, "method": {"name": "r²SCAN on a slab", "program": "dft", "known_error": "In our r²SCAN tests on four faces of Fe and Ni, work functions were 0.25 to 1.0 eV too low, and Fe's mean surface energy matched measurement; other magnets' are untested."}, "notes": ["The slab was started in the crystal's magnetic order, and no other was tried at the face.", "Its f electrons can settle in other orbitals than the crystal's, which isn't checked directly. In our tests that moved a metal's surface energy by about 0.1 J/m², and made an oxide's far too high.", "The surface stress is rough: in our test on one face of a metal, it went from 0.8 to 1.9 N/m with the mesh and the thickness.", "The moments are sizes, for each element's outermost atoms, however deep those lie. Each is within a sphere whose radius is about 0.4 of its atom's shortest bond, so a change in that bond at the face changes the value by that alone.", "The cut leaves half of one plane on each side, and a face that ends in a whole plane can have very different values.", "The cut breaks 25.5 Cu–Se (2.48 Å) and 12.7 Cu–Cu (2.80 Å) bonds per nm², for the two new faces together.", "The slab is bare and stoichiometric. A learned potential (PET-OMat) chose its cut and starting positions, from which r²SCAN relaxed it. A reconstruction may have been missed, and no other thickness was tried.", "The remaining notes are on the crystal's structure and ground state.", "r²SCAN can make the volume of a compound of divalent Eu 5% too small. It also binds trivalent Eu too weakly, by about 0.6 eV for each Eu atom beyond its usual error, in our test against measurement.", "r²SCAN can choose the wrong magnetic order in a metal."], "caution": "The crystal's structure or ground state is in some doubt; see the notes after the results.", "structure": {"origin_choice": 2, "cell": {"a": 3.964, "c": 8.943}, "sites": [["Eu", "2c", 0.25, 0.25, 0.3719], ["Cu", "2a", 0.75, 0.25, 0], ["O", "2b", 0.75, 0.25, 0.5], ["Se", "2c", 0.25, 0.25, 0.8338]], "relaxed_in": "r²SCAN", "starting_structure": "a calculated one from the Materials Project", "slab": {"atoms": 32, "thickness_A": 17.9, "surface_cell": {"a": 5.61, "b": 5.61, "gamma": 90.0}}}, "values": {"surface_energy_J_per_m2": 0.8, "work_function_eV": 5.44, "tensile_surface_stress_averaged_over_directions_N_per_m": -0.8, "outer_atoms_move_out_from_slab_middle_A": {"Cu": -0.82}, "moment_within_spheres_of_topmost_atoms_μB": {"Eu": 6.12}, "their_moment_within_spheres_in_the_crystal_μB": {"Eu": 6.14}}, "ground_state": {"method": "r²SCAN", "program": "dft", "energy_above_hull_meV_per_atom": 0, "magnetic_order": "ferromagnetic", "kind_of_order_is_decided_in_this_method": false}, "notes_on_the_results": {"notes": ["Another cut of this face gives 0.98 J/m², as the mean of its two sides.", "Another cut of this face gives 0.82 J/m², as the mean of its two sides.", "The remaining notes are on the crystal's structure and ground state.", "Its Eu has a moment of about 6 μB, which marks it as trivalent, or nearly so. The real trivalent ion has no moment in its ground state, since its orbital moment, which is left out here, cancels its spin. r²SCAN also puts its one empty majority-spin 4f level at or just above the Fermi level, which closes any real gap or makes it far too narrow.", "The magnetic order is undecided, since the lowest states are too close to rank with confidence.", "r²SCAN puts europium's filled 4f states too high, which often closes a gap, and then makes its magnetic order unreliable. In that functional the crystal's electrons nearly fill whole bands, so the real one may well be a semiconductor."]}, "run_times": {"this_property": ["The learned potential PET-OMat, first guess at the structure, which DFT may not use (8 atoms): 10 s on 4 vCPUs (AMD EPYC).", "The learned potential PET-OMat, screening and relaxations of candidate slabs, 3 runs (at most 96 atoms): from 32 s (1 face) to 2.7 min (12 faces) on 16 vCPUs, summing to 3.9 min.", "r²SCAN relaxation in a fixed cell, 5 runs (spin-polarised, cell with vacuum): from 37 s (16 atoms, 100 k-points, 4 steps) to 2.2 min (32 atoms, 40 k-points, 5 steps) on 16 vCPUs (AMD EPYC), summing to 8.1 min.", "r²SCAN single point, 10 runs (spin-polarised): from 20 s (8 atoms, 1,568 k-points) to 2.1 min (32 atoms, 98 k-points, cell with vacuum) on 16 vCPUs (AMD EPYC), summing to 11 min.", "Together these used 6.2 vCPU-hours.", "These runs were for 5 cuts of its faces together."]}}